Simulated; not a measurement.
{"formula": "ZnBe3Se4", "space_group": "P-43m", "property": "quasiparticle band gap", "method": {"name": "G₀W₀ from r²SCAN, without phonons or spin–orbit coupling, but for the values that name the coupling", "program": "dft", "known_error": "In our tests on 44 semiconductors without heavy atoms, none an oxide, G₀W₀ from r²SCAN missed the measured band gap by 0.15 eV on average, and was more often too wide."}, "notes": ["For the gap with spin–orbit coupling, each band edge is moved as the coupling moves it in r²SCAN.", "Excitons absorb light below this gap: by some tens of meV in a covalent semiconductor, by up to several tenths of an eV in an oxide, and by 1 to 4 eV where molecular ions or separate groups, such as NO₂⁻ or VO₄³⁻, hold them.", "The DFT code gives the quasiparticle levels, and our own scripts extrapolate them in plane waves and k-points and interpolate them onto a denser mesh of k-points."], "values": {"band_gap_eV": 4.22, "gap_type": "direct", "valence_top_at": "Γ", "conduction_bottom_at": "Γ", "least_direct_gap_eV": 4.22, "numerical_error_eV": 0.07, "quasiparticle_weight_at_valence_top": 0.8, "quasiparticle_weight_at_conduction_bottom": 0.82, "gap_between_the_same_states_in_r²SCAN_eV": 3.17, "gap_between_the_same_states_with_bare_exchange_eV": 9.2, "band_gap_with_spin_orbit_eV": 4.08, "least_direct_gap_with_spin_orbit_eV": 4.08}, "structure": {"cell": {"a": 5.293}, "sites": [["Zn", "1a", 0, 0, 0], ["Be", "3c", 0, 0.5, 0.5], ["Se", "4e", 0.2618, 0.2618, 0.2618]], "relaxed_in": "r²SCAN", "starting_structure": "a calculated one, made by putting other elements into a structure from the Materials Project or the Crystallography Open Database and relaxing it with the learned potential PET-OMat"}, "ground_state": {"method": "r²SCAN", "program": "dft", "energy_above_hull_meV_per_atom": 25, "band_gap_eV": 3.17, "magnetic_order": "none"}, "notes_on_the_results": {"notes": ["On 54 k-points, with the screening and the empty bands cut off at 100 eV, G₀W₀'s gap is an unconverged 3.88 eV. Extrapolating the mesh, from 27 and 54 points, changes that by +0.02 eV. Extrapolating the basis, by runs with harder PAW files and cutoffs of up to 260 eV on a coarser mesh, and by a remainder that is fitted to higher cutoffs in small cells, changes it by +0.32 eV. The numerical error is about ±0.07 eV, mostly from the basis."]}, "run_times": {"this_property": ["G₀W₀@r²SCAN quasiparticle energies with their ground state, 6 runs (8 atoms): from 5 s (4 k-points, 378 bands, 100 eV screening cutoff) to 28 s (54 k-points, 378 bands, 100 eV screening cutoff) on 4 vCPUs (AMD EPYC), summing to 94 s.", "r²SCAN single point with band energies (8 atoms, 54 k-points, bands at 6 k-points): 6 s on 4 vCPUs (AMD EPYC).", "r²SCAN+SOC single point with band energies (8 atoms, 54 k-points, with a search for the band edges over many further k-points): 9 s on 16 vCPUs (AMD EPYC).", "Together these used 9.1 vCPU-minutes."]}}